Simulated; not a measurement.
{"formula": "C15H16FeO2", "space_group": "P2_1", "property": "electric field gradients and quadrupole couplings", "method": {"name": "r²SCAN+rVV10", "program": "dft", "known_error": "In our tests on 74 crystals, 83 quadrupole couplings of various elements lay typically 10% from the measured ones, and within 25% four times in five, though small ones can be far off."}, "notes": ["The gradients are for atoms at rest. Vzz is the tensor's principal value of largest size. A coupling is the size of eQVzz/h, for the isotope's tabulated quadrupole moment Q (Stone, IAEA, INDC(NDS)-0833, 2021). A site's number counts its element's sites in the structure's order.", "Our tests had no ²H. Where water or a CH₃, NH₃ or NH₄ group turns, a measured coupling is an average, and can be far smaller.", "The remaining notes are on the crystal's structure and ground state.", "In a crystal of molecules, the gap in r²SCAN+rVV10 was typically 35 to 45% narrower than by G₀W₀ in our tests."], "caution": "Some of these results are doubtful; see the notes after them.", "values": {"sites": {"Fe": {"Vzz_1e21_V_per_m2": 12.0, "asymmetry": 0.04}, "H1": {"Vzz_1e21_V_per_m2": 3.01, "asymmetry": 0.07, "isotope": "2H", "quadrupole_coupling_size_MHz": 0.208, "highest_NQR_line_MHz": 0.159}, "H2": {"Vzz_1e21_V_per_m2": 2.97, "asymmetry": 0.05, "isotope": "2H", "quadrupole_coupling_size_MHz": 0.205, "highest_NQR_line_MHz": 0.157}, "H3": {"Vzz_1e21_V_per_m2": 2.72, "asymmetry": 0.03, "isotope": "2H", "quadrupole_coupling_size_MHz": 0.188, "highest_NQR_line_MHz": 0.142}, "H4": {"Vzz_1e21_V_per_m2": 2.9, "asymmetry": 0.06, "isotope": "2H", "quadrupole_coupling_size_MHz": 0.2, "highest_NQR_line_MHz": 0.153}, "H5": {"Vzz_1e21_V_per_m2": 3.0, "asymmetry": 0.05, "isotope": "2H", "quadrupole_coupling_size_MHz": 0.207, "highest_NQR_line_MHz": 0.158}, "H6": {"Vzz_1e21_V_per_m2": 2.76, "asymmetry": 0.01, "isotope": "2H", "quadrupole_coupling_size_MHz": 0.191, "highest_NQR_line_MHz": 0.144}, "H7": {"Vzz_1e21_V_per_m2": 2.81, "asymmetry": 0.01, "isotope": "2H", "quadrupole_coupling_size_MHz": 0.194, "highest_NQR_line_MHz": 0.146}, "H8": {"Vzz_1e21_V_per_m2": 2.89, "asymmetry": 0.05, "isotope": "2H", "quadrupole_coupling_size_MHz": 0.2, "highest_NQR_line_MHz": 0.152}, "H9": {"Vzz_1e21_V_per_m2": 2.89, "asymmetry": 0.06, "isotope": "2H", "quadrupole_coupling_size_MHz": 0.2, "highest_NQR_line_MHz": 0.153}, "H10": {"Vzz_1e21_V_per_m2": 2.86, "asymmetry": 0.03, "isotope": "2H", "quadrupole_coupling_size_MHz": 0.197, "highest_NQR_line_MHz": 0.149}, "H11": {"Vzz_1e21_V_per_m2": 2.97, "asymmetry": 0.06, "isotope": "2H", "quadrupole_coupling_size_MHz": 0.205, "highest_NQR_line_MHz": 0.157}, "H12": {"Vzz_1e21_V_per_m2": 2.95, "asymmetry": 0.06, "isotope": "2H", "quadrupole_coupling_size_MHz": 0.204, "highest_NQR_line_MHz": 0.156}, "H13": {"Vzz_1e21_V_per_m2": 2.66, "asymmetry": 0.01, "isotope": "2H", "quadrupole_coupling_size_MHz": 0.184, "highest_NQR_line_MHz": 0.139}, "H14": {"Vzz_1e21_V_per_m2": 2.75, "asymmetry": 0.03, "isotope": "2H", "quadrupole_coupling_size_MHz": 0.19, "highest_NQR_line_MHz": 0.144}, "H15": {"Vzz_1e21_V_per_m2": 2.92, "asymmetry": 0.05, "isotope": "2H", "quadrupole_coupling_size_MHz": 0.202, "highest_NQR_line_MHz": 0.154}, "H16": {"Vzz_1e21_V_per_m2": 2.73, "asymmetry": 0.03, "isotope": "2H", "quadrupole_coupling_size_MHz": 0.189, "highest_NQR_line_MHz": 0.143}, "C1": {"Vzz_1e21_V_per_m2": 2.06, "asymmetry": 0.43}, "C2": {"Vzz_1e21_V_per_m2": 1.82, "asymmetry": 0.11}, "C3": {"Vzz_1e21_V_per_m2": 1.87, "asymmetry": 0.29}, "C4": {"Vzz_1e21_V_per_m2": 1.64, "asymmetry": 0.28}, "C5": {"Vzz_1e21_V_per_m2": 2.02, "asymmetry": 0.4}, "C6": {"Vzz_1e21_V_per_m2": 1.89, "asymmetry": 0.31}, "C7": {"Vzz_1e21_V_per_m2": 1.96, "asymmetry": 0.27}, "C8": {"Vzz_1e21_V_per_m2": -1.14, "asymmetry": 0.9}, "C9": {"Vzz_1e21_V_per_m2": 0.88, "asymmetry": 0.55}, "C10": {"Vzz_1e21_V_per_m2": 1.88, "asymmetry": 0.34}, "C11": {"Vzz_1e21_V_per_m2": 1.56, "asymmetry": 0.08}, "C12": {"Vzz_1e21_V_per_m2": 4.6, "asymmetry": 0.09}, "C13": {"Vzz_1e21_V_per_m2": 0.82, "asymmetry": 0.47}, "C14": {"Vzz_1e21_V_per_m2": 1.74, "asymmetry": 0.52}, "C15": {"Vzz_1e21_V_per_m2": -3.79, "asymmetry": 0.94}, "O1": {"Vzz_1e21_V_per_m2": -14.5, "asymmetry": 0.05, "Vzz_axis": "at 89° to its shortest bond (to C)", "isotope": "17O", "quadrupole_coupling_size_MHz": 8.95, "highest_NQR_line_MHz": 2.68}, "O2": {"Vzz_1e21_V_per_m2": 14.1, "asymmetry": 0.46, "Vzz_axis": "at 36° to its shortest bond (to C)", "isotope": "17O", "quadrupole_coupling_size_MHz": 8.73, "highest_NQR_line_MHz": 2.52}}}, "structure": {"cell": {"a": 5.629, "b": 12.446, "c": 8.517, "beta": 99.05}, "sites": [["Fe", "2a", 0.1299, 0.0006, 0.1172], ["H", "2a", 0.0399, 0.5262, 0.5927], ["H", "2a", 0.0554, 0.6959, 0.7919], ["H", "2a", 0.0381, 0.8355, 0.3689], ["H", "2a", 0.1094, 0.0623, 0.803], ["H", "2a", 0.1435, 0.7738, 0.0955], ["H", "2a", 0.1456, 0.8293, 0.5752], ["H", "2a", 0.1685, 0.6527, 0.3685], ["H", "2a", 0.2783, 0.3703, 0.8897], ["H", "2a", 0.3078, 0.5478, 0.0769], ["H", "2a", 0.2765, 0.4645, 0.4299], ["H", "2a", 0.384, 0.8933, 0.9075], ["H", "2a", 0.3528, 0.1958, 0.0801], ["H", "2a", 0.3813, 0.67, 0.5417], ["H", "2a", 0.3905, 0.3521, 0.3389], ["H", "2a", 0.3758, 0.5282, 0.7963], ["H", "2a", 0.4631, 0.9793, 0.6594], ["C", "2a", 0.0571, -0.0017, 0.8759], ["C", "2a", 0.08, 0.847, 0.0346], ["C", "2a", 0.092, 0.14, 0.2363], ["C", "2a", 0.0996, 0.05, 0.3408], ["C", "2a", 0.1458, 0.3975, 0.9597], ["C", "2a", 0.1599, 0.4913, 0.0576], ["C", "2a", 0.2054, 0.909, 0.933], ["C", "2a", 0.196, 0.8195, 0.4574], ["C", "2a", 0.2986, 0.7089, 0.4312], ["C", "2a", 0.3094, 0.1406, 0.1694], ["C", "2a", 0.3212, 0.9943, 0.3387], ["C", "2a", 0.4024, 0.8967, 0.4347], ["C", "2a", 0.4411, 0.4246, 0.4088], ["C", "2a", 0.4519, 0.0512, 0.2334], ["C", "2a", 0.4977, 0.7302, 0.3359], ["O", "2a", 0.3984, 0.1675, 0.7379], ["O", "2a", 0.4451, 0.3349, 0.658]], "relaxed_in": "r²SCAN+rVV10", "starting_structure": "a measured one from the Crystallography Open Database"}, "ground_state": {"method": "r²SCAN+rVV10", "program": "dft", "energy_above_hull_meV_per_atom": 181, "magnetic_order": "none"}, "notes_on_the_results": {"notes": ["By Löwdin's projections, O1's p orbital along the axis of Vzz holds 1.81 electrons, and the two across it 1.48 each on average; O2's p orbital along the axis of Vzz holds 1.28 electrons, and the two across it 1.69 each on average. These counts move charge from anions to cations, so they compare only between sites with like neighbours, and to about 0.03 electron. In our tests such counts followed large changes of a gradient, but not always those of about 10%.", "Where the asymmetry is near 1, Vzz's sign and axis say little.", "The remaining notes are on the crystal's structure and ground state.", "Its volume ends 7% smaller than in the measured structure from which it began. The calculation leaves out thermal and zero-point expansion."]}, "run_times": {"this_property": ["r²SCAN+rVV10 single point with electric field gradients (68 atoms, 84 k-points): 69 s on 16 vCPUs (Intel Xeon).", "r²SCAN+rVV10 single point (68 atoms, 84 k-points): 1.8 min on 16 vCPUs (Intel Xeon).", "Together these used 46 vCPU-minutes."]}}